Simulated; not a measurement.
{"formula": "Pd7Pt4Cu", "space_group": "P-3m1", "property": "Bader charges", "method": {"name": "r²SCAN, with Bader's analysis of the density", "program": "our DFT code", "known_error": "In our tests on over 100 crystals, our DFT code's and VASP's mean charges of an element differed by 0.01 e in the median, and by about 0.3 e at most, in perchlorates, where our DFT code's match a calculation with all the electrons."}, "notes": ["Sites are numbered by element in the order of the structure's list, and are given only where an element's atoms differ by 0.05 e or more.", "A Bader charge is not an oxidation state: in a salt it's usually smaller, and in an alloy it also counts how the atoms share the space.", "Our own script averages the atoms' charges, and gives any maximum of the density on a bond between two like atoms of a non-metal or metalloid to those atoms.", "Electrons between the atoms, as in an electride, count as an atom's unless the density has a maximum there.", "The values leave out spin–orbit coupling."], "caution": "The crystal's structure or ground state is in some doubt; see the notes after the results.", "values": {"mean_charges_e": {"Pd": 0.03, "Pt": -0.11, "Cu": 0.24}, "charges_of_unlike_sites_e": {"Pd1": 0.11, "Pd2": 0.05, "Pd3": 0.05, "Pd4": -0.06}, "mean_basin_volumes_Å3": {"Pd": 14.5, "Pt": 16.0, "Cu": 11.6}}, "structure": {"cell": {"a": 2.753, "c": 27.053}, "sites": [["Pd", "1a", 0, 0, 0], ["Pd", "2c", 0, 0, 0.2531], ["Pd", "2d", "1/3", "2/3", 0.1696], ["Pd", "2d", "1/3", "2/3", 0.4239], ["Pt", "2d", "1/3", "2/3", 0.6618], ["Pt", "2d", "1/3", "2/3", 0.9153], ["Cu", "1b", 0, 0, 0.5]], "relaxed_in": "r²SCAN", "starting_structure": "a calculated one from the Alexandria database"}, "ground_state": {"method": "r²SCAN", "program": "our DFT code", "energy_above_hull_meV_per_atom": 23, "magnetic_order": "ferromagnetic", "kind_of_order_is_decided_in_this_method": false}, "notes_on_the_results": {"notes": ["The remaining notes are on the crystal's structure and ground state.", "The magnetic order is undecided, since the lowest states are too close to rank with confidence. DFT often gives a metal weak moments that the real one lacks, so this one's may not be real.", "Spin–orbit coupling takes the ground state's largest spin moment from 0.33 to 0.21 μB."]}, "run_times": {"this_property": ["Our DFT code, r²SCAN single point with Bader charges (12 atoms, 648 k-points, spin-polarised): 66 s on 16 vCPUs (Intel Xeon)."]}}